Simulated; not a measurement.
{"formula": "Hf2ON2", "space_group": "P1", "property": "relaxed structure and formation energy", "method": {"name": "r²SCAN", "program": "dft", "known_error": "On compounds other than oxides and halides in our tests, it missed measured formation enthalpies by 0.06 eV per atom and volumes by 1.6% on average. Its competing phases and elements may have used any of our builds. Put on one zero, their energies agreed within 0.13 meV per atom in nine of ten, but about one magnetic run in fifty ended in another state."}, "notes": ["A learned potential took the relaxation's first steps, and DFT finished it. No distortion of lower symmetry was looked for, except any that an order of spins or orbitals brings, so the crystal may be unstable against one.", "The values with spin–orbit coupling rest on a further run, with no atom moved. All the others leave it out.", "The hull is built from a list of measured and predicted phases of these elements, in the same method. Most of those were relaxed by a learned potential and then loosely by DFT, which in a few left the potential's cell as it was.", "In our tests the cohesive energies of 22 transition metals missed by 0.4 eV per atom on average, and a compound carries its elements' errors in proportion.", "A label such as Hf1 counts that element's sites, in the structure's order.", "The formation energy is relative to hcp Hf, O₂ molecules and N₂ molecules.", "The gap in r²SCAN is typically 20 to 30% too narrow, by our tests."], "values": {"formation_energy_eV_per_atom": -2.467, "energy_above_hull_meV_per_atom": 1, "cohesive_energy_eV_per_atom": 7.5, "band_gap_eV": 2.44, "gap_is_direct": false, "least_direct_gap_eV": 2.53, "density_g_per_cm3": 10.49, "volume_Å3_per_atom": 12.7, "magnetic_order": "none", "formation_energy_with_spin_orbit_eV_per_atom": -2.462, "band_gap_with_spin_orbit_eV": 2.42, "least_direct_gap_with_spin_orbit_eV": 2.52, "dimensions_of_bonding": 3, "is_polar": true, "nearest_neighbours_Å": {"Hf–N": 2.06, "Hf–O": 2.11}, "neighbours": {"Hf1, Hf2 and Hf8": "3 N at 2.06 to 2.19 Å and 3 O at 2.11 to 2.30 Å", "Hf3, Hf14 and Hf16": "5 N at 2.10 to 2.24 Å and 1 O at 2.28 to 2.34 Å", "Hf4, Hf11 and Hf15": "3 N at 2.07 to 2.22 Å and 3 O at 2.12 to 2.21 Å", "Hf5": "3 N (1 at 2.07, 1 at 2.08 and 1 at 2.11 Å) and 3 O (1 at 2.20, 1 at 2.24 and 1 at 2.27 Å) [HfN₃O₃ octahedron, angles 75 to 106°]", "Hf6, Hf7, Hf9 and Hf13": "4 N at 2.07 to 2.20 Å and 2 O at 2.21 to 2.36 Å", "Hf10 and Hf12": "6 N at 2.14 to 2.26 Å", "O1, O2, O3, O4, O5, O6, O7 and O8": "4 Hf at 2.11 to 2.36 Å", "N1, N2, N3, N4, N5, N6, N7, N8, N9, N10, N11, N12, N13, N14, N15 and N16": "4 Hf at 2.06 to 2.26 Å"}, "shortest_distances_of_other_pairs_Å": {"Hf–Hf": 3.15}, "lowest_mixture_of_other_formulas": [{"formula": "Hf3O3N2", "space_group": "Cmc2_1", "share_of_atoms": 0.533, "formation_energy_eV_per_atom": -2.988, "structure_is_from": "our own calculations"}, {"formula": "Hf3N4", "space_group": "Pnma", "share_of_atoms": 0.467, "formation_energy_eV_per_atom": -1.873, "structure_is_from": "the Materials Project"}], "energy_above_that_mixture_meV_per_atom": 1}, "structure": {"cell": {"a": 8.683, "b": 8.705, "c": 8.712, "alpha": 109.57, "beta": 109.33, "gamma": 109.35}, "sites": [["Hf", "1a", 0, 0, 0], ["Hf", "1a", 0.0003, 0.4916, 0.4921], ["Hf", "1a", 0.0369, 0.7438, 0.2164], ["Hf", "1a", 0.2193, 0.9604, 0.6694], ["Hf", "1a", 0.2466, 0.1957, 0.4626], ["Hf", "1a", 0.2621, 0.709, 0.9718], ["Hf", "1a", 0.2957, 0.469, 0.247], ["Hf", "1a", 0.4788, 0.6843, 0.717], ["Hf", "1a", 0.5048, 0.4331, 0.934], ["Hf", "1a", 0.5065, 0.9269, 0.4266], ["Hf", "1a", 0.5469, 0.2432, 0.2115], ["Hf", "1a", 0.7193, 0.9617, 0.1769], ["Hf", "1a", 0.7478, 0.7153, 0.4523], ["Hf", "1a", 0.7673, 0.216, 0.962], ["Hf", "1a", 0.79, 0.4543, 0.7489], ["Hf", "1a", 0.9704, 0.184, 0.7107], ["O", "1a", 0.0179, 0.7496, 0.9455], ["O", "1a", 0.2104, 0.4401, 0.4549], ["O", "1a", 0.2755, 0.7613, 0.7341], ["O", "1a", 0.2937, 0.2071, 0.2332], ["O", "1a", 0.4782, 0.1553, 0.9281], ["O", "1a", 0.5274, 0.4521, 0.6781], ["O", "1a", 0.7383, 0.4704, 0.4967], ["O", "1a", 0.9931, 0.9317, 0.7363], ["N", "1a", 0.026, 0.4436, 0.721], ["N", "1a", 0.0301, 0.253, 0.9959], ["N", "1a", 0.2245, 0.2214, 0.703], ["N", "1a", 0.2389, 0.6622, 0.1839], ["N", "1a", 0.3023, 0.9864, 0.4774], ["N", "1a", 0.4758, 0.9847, 0.1961], ["N", "1a", 0.4913, 0.6747, 0.9689], ["N", "1a", 0.5161, 0.479, 0.1885], ["N", "1a", 0.5269, 0.72, 0.5061], ["N", "1a", 0.7078, 0.1802, 0.6895], ["N", "1a", 0.7224, 0.9386, 0.9143], ["N", "1a", 0.7707, 0.95, 0.4288], ["N", "1a", 0.7838, 0.4858, 0.0023], ["N", "1a", 0.8016, 0.2511, 0.2367], ["N", "1a", 0.9848, 0.6998, 0.4229], ["N", "1a", 0.9875, 0.9756, 0.2339]], "relaxed_in": "r²SCAN", "before_relaxation": {"source": "a calculated one from the Materials Project", "space_group": "P1", "cell": {"a": 8.652, "b": 8.674, "c": 8.682, "alpha": 109.56, "beta": 109.34, "gamma": 109.33}, "sites": [["Hf", "1a", 0, 0, 0], ["Hf", "1a", 0.0004, 0.4916, 0.4922], ["Hf", "1a", 0.037, 0.7439, 0.2162], ["Hf", "1a", 0.219, 0.9602, 0.6692], ["Hf", "1a", 0.247, 0.1959, 0.4624], ["Hf", "1a", 0.2618, 0.7091, 0.9714], ["Hf", "1a", 0.2956, 0.4687, 0.2469], ["Hf", "1a", 0.4782, 0.6836, 0.7168], ["Hf", "1a", 0.5046, 0.4325, 0.9335], ["Hf", "1a", 0.5064, 0.9263, 0.4261], ["Hf", "1a", 0.5471, 0.2435, 0.2115], ["Hf", "1a", 0.719, 0.9615, 0.1765], ["Hf", "1a", 0.7479, 0.715, 0.4526], ["Hf", "1a", 0.7666, 0.2155, 0.9616], ["Hf", "1a", 0.7901, 0.4543, 0.749], ["Hf", "1a", 0.9701, 0.1833, 0.7105], ["O", "1a", 0.0178, 0.7496, 0.9459], ["O", "1a", 0.2105, 0.4399, 0.4552], ["O", "1a", 0.2748, 0.7609, 0.7337], ["O", "1a", 0.2938, 0.2072, 0.233], ["O", "1a", 0.4779, 0.1554, 0.9278], ["O", "1a", 0.5274, 0.4517, 0.6784], ["O", "1a", 0.7388, 0.4704, 0.4969], ["O", "1a", 0.9931, 0.9321, 0.7364], ["N", "1a", 0.026, 0.4435, 0.7212], ["N", "1a", 0.0299, 0.2528, 0.9959], ["N", "1a", 0.2241, 0.2209, 0.7024], ["N", "1a", 0.2391, 0.6622, 0.1839], ["N", "1a", 0.3021, 0.986, 0.477], ["N", "1a", 0.4758, 0.9846, 0.1958], ["N", "1a", 0.4908, 0.6743, 0.9685], ["N", "1a", 0.5163, 0.4789, 0.1885], ["N", "1a", 0.5267, 0.7193, 0.506], ["N", "1a", 0.7077, 0.1799, 0.6891], ["N", "1a", 0.7219, 0.9383, 0.9141], ["N", "1a", 0.7703, 0.9494, 0.4285], ["N", "1a", 0.7838, 0.4855, 0.0022], ["N", "1a", 0.8015, 0.2512, 0.2364], ["N", "1a", 0.9846, 0.6998, 0.4228], ["N", "1a", 0.9876, 0.9759, 0.2339]]}}, "notes_on_the_results": {"notes": ["Through its 0 to 3 O and 3 to 6 N, each Hf shares edges with 6 Hf, and corners with 6 Hf (Hf–N/O–Hf 120 to 132°).", "Another structure of this formula, one from the Materials Project in space group P1 too, lies 4 meV per atom below the crystal, which counts as a tie, and has nearly the same volume.", "No moments survive from a start with parallel spins.", "The band gap is indirect, from a point near k = (0.47, −0.47, 0.4) to Γ. The least direct gap lies at Γ. Here k is in the reciprocal axes of the conventional cell."]}, "run_times": {"relaxation_and_ground_state": ["The learned potential PET-MAD, first guess at the structure, which DFT may not use (40 atoms): 15 s on 4 vCPUs (Intel Xeon).", "r²SCAN single point, 3 runs (40 atoms): from 18 s (18 k-points) to 1.8 min (96 k-points) on 16 vCPUs (AMD EPYC), summing to 3.2 min.", "r²SCAN relaxation (40 atoms, 3×3×3 k-mesh, 6 steps): 48 s on 16 vCPUs (AMD EPYC).", "r²SCAN single point with band energies, 2 runs (40 atoms, 3×3×3 k-mesh): 76 s (bands at 51 k-points) and 2.5 min (bands at 127 k-points) on 16 vCPUs (AMD EPYC).", "r²SCAN+SOC single point with band energies (40 atoms, 18 k-points, bands at 15 k-points): 2.9 min on 16 vCPUs (AMD EPYC).", "Together these used 2.8 vCPU-hours."]}}